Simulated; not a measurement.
{"formula": "Nd3NbO7", "space_group": "Pnma", "property": "orbital make-up of the electronic states", "method": {"name": "r²SCAN, with Löwdin's projections of the states", "program": "our DFT code", "known_error": "In our tests on 61 crystals, our DFT code and VASP agreed within 0.05 eV on a centre and 1 point on a share nine times in ten, but another choice of orbitals often changes a share by 10 to 60% of itself, and typically moves a centre by 0.1 eV, or by 0.3 for an early metal's d and 0.7 for a metal's p."}, "notes": ["Our DFT code projects the states on free atoms' orbitals, made orthogonal by Löwdin's method, and our own script averages over energy, so counts and shares are approximate.", "A shell's centre is the mean energy of the middle 80% of its filled states, over all its element's atoms, and its marks are the means around their 10% and 90% points. Its count includes its share of the bonds, so a formally empty shell has one too.", "What a shell has below the lowest energy that is counted, as in the 2s bands of N, O and F, is left out, so its count can be short.", "Energies are from the valence-band top, and states are counted down to −12 eV. A shell may have gaps between its marks, so its centre is a mean and needn't be a level. Weight in a distant band can pull a mark far out, and the centre too.", "The shares of the highest filled and the lowest empty state are means over any states that are degenerate with them. Those within 0.3 eV can differ, since a flatter band nearby can outweigh that state.", "The rest of the states lies in shells that aren't named, such as most elements' outer s, or in no orbital, as between the atoms. Most metals' empty p shells aren't projected on, so their neighbours' counts and shares take in part of that weight.", "The d shell of Nd is wide enough to take in part of the neighbours' states, so its weight in the filled states can be too high.", "The remaining notes are on the crystal's structure and ground state.", "Nd is calculated as trivalent, with its 4f electrons held in the core, so their moment and levels are left out. Its PAW file is pslibrary's, regenerated with an added f projector that was set by agreement with VASP.", "The gap in r²SCAN is usually too narrow, but the 4f levels that are left out, above all Pr's and Tb's, can really lie inside a wide gap, and make the real one narrower still."], "structure": {"cell": {"a": 7.61, "b": 10.947, "c": 7.678}, "sites": [["Nd", "4c", 0.0125, 0.25, 0.2069], ["Nd", "8d", 0.2497, 0.5246, 0.046], ["Nb", "4c", 0.0038, 0.25, 0.7468], ["O", "4c", 0.2465, 0.25, 0.671], ["O", "8d", 0.0365, 0.1275, 0.9474], ["O", "8d", 0.0435, 0.615, 0.4064], ["O", "8d", 0.2438, 0.6176, 0.7723]], "relaxed_in": "r²SCAN", "starting_structure": "a calculated one from the Materials Project"}, "values": {"filled_shells": {"Nd 5d": {"electrons_per_atom": 1.2, "centre_eV": -2.21, "lower_mark_eV": -3.8, "upper_mark_eV": -0.9}, "Nb 4d": {"electrons_per_atom": 2.5, "centre_eV": -3.75, "lower_mark_eV": -4.8, "upper_mark_eV": -2.1}, "O 2p": {"electrons_per_atom": 4.9, "centre_eV": -1.85, "lower_mark_eV": -3.9, "upper_mark_eV": -0.5}}, "shares_within_0.3_eV_of_the_valence_band_top_percent": {"O 2p": 93, "Nd 5d": 3, "the rest": 4}, "shares_within_0.3_eV_of_the_conduction_band_bottom_percent": {"Nb 4d": 72, "O 2p": 19, "Nd 5d": 7, "the rest": 2}, "shares_of_the_highest_filled_state_percent": {"O 2p": 96, "Nd 5d": 1, "the rest": 3}, "shares_of_the_lowest_empty_state_percent": {"Nb 4d": 75, "O 2p": 19, "Nd 5d": 5, "the rest": 1}}, "ground_state": {"method": "r²SCAN", "program": "our DFT code", "energy_above_hull_meV_per_atom": 0, "magnetic_order_without_4f_moments": "none"}, "run_times": {"this_property": ["Our DFT code, r²SCAN single point with density of states (44 atoms, 48 k-points, 320-point k-mesh for the density of states): 2.6 min on 16 vCPUs (AMD EPYC)."]}}